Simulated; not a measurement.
{"formula": "CaV2O6", "space_group": "C2/m", "property": "spin–orbit splittings at the band edges", "method": {"name": "r²SCAN with spin–orbit coupling", "program": "dft", "known_error": "In our tests on 11 semiconductors with no atom heavier than tellurium, r²SCAN's split-off energies were typically 5% under the measured ones (in Carrier and Wei, arXiv:cond-mat/0403409), while its gaps are usually too narrow, and its spin splittings have had only one test against measurement (Sakano et al., arXiv:1205.3005)."}, "notes": ["The bands, and so the gap, were made self-consistent with spin–orbit coupling, with no atom moved.", "The crystal has an inversion, which with time reversal keeps every level twofold, so no band's spins are split.", "Coordinates of k are in the reciprocal axes of the conventional cell.", "The remaining notes are on the crystal's structure and ground state.", "A crystal with this formula and space group has been made, but this one began from another, predicted structure, and needn't have the same arrangement of atoms.", "In our tests on thirteen oxides of pentavalent V, the gap in r²SCAN was from 13% narrower than the measured one to 30% wider, and more often wider."], "structure": {"cell": {"a": 9.358, "b": 3.579, "c": 7.126, "beta": 111.8}, "sites": [["Ca", "2a", 0, 0, 0], ["V", "4i", 0.1883, 0, 0.6384], ["O", "4i", 0.0308, 0, 0.6928], ["O", "4i", 0.3026, 0, 0.4349], ["O", "4i", 0.3318, 0, 0.8645]], "relaxed_in": "r²SCAN", "starting_structure": "a calculated one from the Alexandria database"}, "values": {"r²SCAN_gap_without_the_coupling_eV": 2.96, "r²SCAN_gap_with_the_coupling_eV": 2.96, "valence_top_at": "near k = (0.5, 0.46, 0.03)", "conduction_bottom_at": "zone-boundary point k = (1, 0, 0)", "valence_spin_splitting_meV": 0, "valence_spin_splitting_coefficient_α_eV_Å": 0, "conduction_spin_splitting_meV": 0, "conduction_spin_splitting_coefficient_α_eV_Å": 0}, "ground_state": {"method": "r²SCAN", "program": "dft", "energy_above_hull_meV_per_atom": 7, "magnetic_order": "none"}, "notes_on_the_results": {"notes": ["Without the coupling, neither edge is a threefold level that lies clear of the other bands, so no split-off energy is given.", "The remaining notes are on the crystal's structure and ground state.", "The crystal lies 7 meV per atom above another structure of this formula, one from the Materials Project in space group C2/m too but 14% larger in volume."]}, "run_times": {"this_property": ["r²SCAN+SOC single point with band energies (9 atoms, 100 k-points, with a search for the band edges over many further k-points): 10 s on 16 vCPUs (AMD EPYC)."]}}